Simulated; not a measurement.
{"formula": "K2Sn3I8", "space_group": "C2/m", "property": "orbital make-up of the electronic states", "method": {"name": "r²SCAN+rVV10, with Löwdin's projections of the states", "program": "our DFT code", "known_error": "In our tests on 61 crystals, our DFT code and VASP agreed within 0.05 eV on a centre and 1 point on a share nine times in ten, but another choice of orbitals often changes a share by 10 to 60% of itself, and typically moves a centre by 0.1 eV, or by 0.3 for an early metal's d and 0.7 for a metal's p."}, "notes": ["Our DFT code projects the states on free atoms' orbitals, made orthogonal by Löwdin's method, and our own script averages over energy, so counts and shares are approximate.", "A shell's centre is the mean energy of the middle 80% of its filled states, over all its element's atoms, and its marks are the means around their 10% and 90% points. Its count includes its share of the bonds, so a formally empty shell has one too.", "Energies are from the valence-band top, and states are counted down to −17 eV. A shell may have gaps between its marks, so its centre is a mean and needn't be a level. Weight in a distant band can pull a mark far out, and the centre too.", "The shares of the highest filled and the lowest empty state are means over any states that are degenerate with them. Those within 0.3 eV can differ, since a flatter band nearby can outweigh that state.", "The rest of the states lies in shells that aren't named, such as most elements' outer s, or in no orbital, as between the atoms. Most metals' empty p shells aren't projected on, so their neighbours' counts and shares take in part of that weight.", "These states are calculated without spin–orbit coupling, which would split I 5p and Sn 5p.", "The remaining notes are on the crystal's structure and ground state.", "The gap of a halide in r²SCAN+rVV10 is typically 25 to 35% too narrow, by our tests.", "With spin–orbit coupling a gap in r²SCAN+rVV10 is usually too narrow, so it needn't be nearer the real one than the gap without."], "structure": {"cell": {"a": 17.09, "b": 9.011, "c": 7.916, "beta": 107.13}, "sites": [["K", "4i", 0.2554, 0, 0.8311], ["Sn", "2a", 0, 0, 0], ["Sn", "4h", 0, 0.2561, 0.5], ["I", "4i", 0.1174, 0, 0.3963], ["I", "4i", 0.3859, 0, 0.5656], ["I", "8j", 0.1099, 0.2477, 0.9001]], "relaxed_in": "r²SCAN+rVV10", "starting_structure": "a calculated one from the Alexandria database"}, "values": {"filled_shells": {"K 3p": {"electrons_per_atom": 6.0, "centre_eV": -13.48, "lower_mark_eV": -13.5, "upper_mark_eV": -13.4}, "Sn 5s": {"electrons_per_atom": 2.0, "centre_eV": -5.26, "lower_mark_eV": -7.6, "upper_mark_eV": -0.3}, "Sn 5p": {"electrons_per_atom": 1.7, "centre_eV": null, "lower_mark_eV": null, "upper_mark_eV": -2.1}, "I 5p": {"electrons_per_atom": 5.4, "centre_eV": -1.86, "lower_mark_eV": -3.4, "upper_mark_eV": -0.7}}, "shares_within_0.3_eV_of_the_valence_band_top_percent": {"I 5p": 74, "Sn 5s": 23, "Sn 5p": 1, "the rest": 2}, "shares_within_0.3_eV_of_the_conduction_band_bottom_percent": {"Sn 5p": 71, "I 5p": 12, "the rest": 17}, "shares_of_the_highest_filled_state_percent": {"I 5p": 74, "Sn 5s": 24, "Sn 5p": 1, "the rest": 1}, "shares_of_the_lowest_empty_state_percent": {"Sn 5p": 70, "I 5p": 9, "the rest": 21}}, "ground_state": {"method": "r²SCAN+rVV10", "program": "our DFT code", "energy_above_hull_meV_per_atom": 31, "magnetic_order": "none"}, "notes_on_the_results": {"notes": ["Part of Sn 5p lies far down, among the s bands, which pull its lower mark down to −11.2 eV, and can pull its centre too, which comes out at −3.57 eV, so neither is given as a value.", "The highest energy at which K 3p holds most of the states is −13.44 eV, and the next band begins 0.75 eV above that."]}, "run_times": {"this_property": ["Our DFT code, r²SCAN+rVV10 single point with density of states (13 atoms, 4×4×4 k-mesh, 392-point k-mesh for the density of states): 59 s on 16 vCPUs (Intel Xeon)."]}}